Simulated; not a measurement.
{"formula": "CuAuSe4", "space_group": "P2_1/m", "property": "quasiparticle band gap", "method": {"name": "G₀W₀ from HSE06 with the DFT code's correction for the incomplete basis, without phonons or spin–orbit coupling, but for the values that name the coupling", "program": "The DFT code, with the basis correction from", "known_error": "In our tests on 40 compounds of Cu, G₀W₀ from HSE06 with the basis correction and the self-energy's diagonal alone missed 27 measured band gaps by 0.2 eV on average (by 5% in the median) and by 0.9 at worst, and was too wide in 20 and too narrow in 7. It lay from 0.15 eV above to 0.96 eV above the 13 measured optical gaps, which excitons can lower, and differed from them by 14% in the median. Spin–orbit coupling was included in 1 of those tests."}, "notes": ["For the gap with spin–orbit coupling, each band edge is moved as the coupling moves it in r²SCAN.", "Coordinates of k are in the reciprocal axes of the conventional cell."], "structure": {"cell": {"a": 4.488, "b": 7.453, "c": 8.124, "beta": 93.62}, "sites": [["Cu", "2e", 0.4605, 0.25, 0.3385], ["Au", "2a", 0, 0, 0], ["Se", "2e", 0.5676, 0.25, 0.632], ["Se", "2e", 0.6541, 0.25, 0.0675], ["Se", "4f", 0.1038, 0.4995, 0.3054]], "relaxed_in": "r²SCAN", "starting_structure": "a measured one from the Crystallography Open Database"}, "values": {"band_gap_eV": 0.61, "gap_type": "indirect", "valence_top_at": "zone-boundary point k = (0.5, 0, −0.5)", "conduction_bottom_at": "Γ", "least_direct_gap_eV": 1.2, "least_direct_gap_at": "near k = (0, 0.11, 0)", "numerical_error_eV": 0.25, "quasiparticle_weight_at_valence_top": 0.75, "quasiparticle_weight_at_conduction_bottom": 0.77, "gap_between_the_same_states_in_HSE06_eV": 0.49, "gap_between_the_same_states_with_bare_exchange_eV": 5.2, "band_gap_with_spin_orbit_eV": 0.62, "least_direct_gap_with_spin_orbit_eV": 1.22}, "measured": ["Measured: optical gap 0.52 eV (roughly, at room temperature, by diffuse reflectance)."], "ground_state": {"method": "r²SCAN", "program": "dft", "energy_above_hull_meV_per_atom": 0, "band_gap_eV": 0.11, "band_gap_with_spin_orbit_eV": 0.13, "magnetic_order": "none"}, "notes_on_the_results": {"notes": ["On 24 k-points, with the screening and the empty bands cut off at 100 eV, G₀W₀'s gap is an unconverged 0.59 eV between the final edge states. Extrapolating the mesh, from 12 and 24 points, changes that by +0.02 eV. The DFT code's own correction for the incomplete basis, taken from two further runs on that finer mesh, one without it and one with it and with the program's own choice of bands and screening cutoff, changes it by 0.00 eV. The numerical error is about ±0.25 eV, mostly from the basis. The basis's share of that error isn't measured for this crystal, but is taken as 40% of the correction, and at least 0.25 eV.", "The compact d levels of Au and Cu converge very slowly with the basis in GW, so where they form a band edge, the gap rests on the DFT code's correction for that basis, and may be off by a few tenths of an eV. Its accuracy isn't established for Au, where the error may be larger.", "Spin–orbit coupling changes r²SCAN's gap by under 0.02 eV.", "As is usual, this G₀W₀ takes only the self-energy's diagonal, and linearises the quasiparticle equation. The weights Z are from the runs without the basis correction.", "The DFT code gives the quasiparticle levels and their correction for the basis, and our own scripts extrapolate them in k-points and interpolate them onto a denser mesh of k-points."]}, "run_times": {"this_property": ["G₀W₀@HSE06 quasiparticle energies with their ground state, 2 runs (12 atoms, 718 bands, 100 eV screening cutoff): 34 s (12 k-points) and 75 s (24 k-points) on 16 vCPUs (AMD EPYC).", "r²SCAN single point with band energies, 2 runs (12 atoms, 90 k-points): 19 s (bands at 3 k-points) and 21 s (bands at 12 k-points) on 4 vCPUs (AMD EPYC).", "G₀W₀@HSE06 quasiparticle energies without the basis correction, with their ground state (12 atoms, 24 k-points, 718 bands, 100 eV screening cutoff): 11 min on 4 vCPUs (Intel Xeon).", "G₀W₀@HSE06 quasiparticle energies with the basis correction, with their ground state (12 atoms, 24 k-points, 475 bands, 101 eV screening cutoff): 8.4 min on 4 vCPUs (Intel Xeon).", "r²SCAN+SOC single point with band energies (12 atoms, 54 k-points, with a search for the band edges over many further k-points): 22 s on 16 vCPUs (AMD EPYC).", "Together these used 1.9 vCPU-hours."]}}